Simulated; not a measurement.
{"formula": "Ag4In3Sn", "space_group": "Pmm2", "property": "orbital make-up of the electronic states", "method": {"name": "r²SCAN, with Löwdin's projections of the states", "program": "our DFT code", "known_error": "In our tests on 61 crystals, our DFT code and VASP agreed within 0.05 eV on a centre and 1 point on a share nine times in ten, but another choice of orbitals often changes a share by 10 to 60% of itself, and typically moves a centre by 0.1 eV, or by 0.3 for an early metal's d and 0.7 for a metal's p."}, "notes": ["Our DFT code projects the states on free atoms' orbitals, made orthogonal by Löwdin's method, and our own script averages over energy, so counts and shares are approximate.", "A shell's centre is the mean energy of the middle 80% of its filled states, over all its element's atoms, and its marks are the means around their 10% and 90% points. Its count includes its share of the bonds, so a formally empty shell has one too.", "Energies are from the Fermi level, and states are counted down to −12 eV, or −17 for In 5s, In 5p, Sn 5s and Sn 5p. A shell may have gaps between its marks, so its centre is a mean and needn't be a level. Weight in a distant band can pull a mark far out, and the centre too.", "Densities of states are of both spins, and are converged to about 5%, except beside narrow peaks and in dips. Those at the Fermi level are averaged over about 0.1 eV, so beside a steep edge they take in its tail.", "The rest of the states lies in shells that aren't named, such as most elements' outer s, or in no orbital, as between the atoms. Most metals' empty p shells aren't projected on, so their neighbours' counts and shares take in part of that weight.", "These states are calculated without spin–orbit coupling, which would split In 5p and Sn 5p.", "The remaining notes are on the crystal's structure and ground state.", "r²SCAN puts grey tin, the reference for Sn, about 0.1 eV per atom too far below white tin, the metal (against the real difference in Mehl et al., arXiv:2010.07168). So a metal's formation energy can be about 0.1 eV too high for each Sn atom, as our fit to measured intermetallics also finds, with a wide scatter. That changes its energy above the hull only where elemental Sn is a competing phase."], "values": {"filled_shells": {"Ag 4d": {"electrons_per_atom": 9.8, "centre_eV": -5.3, "lower_mark_eV": -6.2, "upper_mark_eV": -4.3}, "In 5s": {"electrons_per_atom": 1.4, "centre_eV": -5.11, "lower_mark_eV": -8.1, "upper_mark_eV": -1.1}, "In 5p": {"electrons_per_atom": 2.1, "centre_eV": -3.35, "lower_mark_eV": -7.3, "upper_mark_eV": -0.6}, "Sn 5s": {"electrons_per_atom": 1.7, "centre_eV": -6.93, "lower_mark_eV": -9.5, "upper_mark_eV": -1.8}, "Sn 5p": {"electrons_per_atom": 2.7, "centre_eV": -3.2, "lower_mark_eV": -6.8, "upper_mark_eV": -0.6}}, "states_at_the_fermi_level_per_eV_per_atom": 0.29, "mean_states_per_eV_per_atom_in_ranges_from_the_fermi_level": {"−1.5 to 0 eV": 0.35, "−0.3 to 0 eV": 0.31, "0 to 0.3 eV": 0.3, "0 to 1.5 eV": 0.33}, "shares_at_the_fermi_level_percent": {"In 5p": 44, "Sn 5p": 19, "In 5s": 14, "Ag 4d": 7, "Sn 5s": 3, "the rest": 13}, "states_at_the_fermi_level_per_eV_per_atom_of_its_element": {"Ag 4d": 0.043, "In 5s": 0.11, "In 5p": 0.34, "Sn 5s": 0.074, "Sn 5p": 0.43}}, "structure": {"cell": {"a": 3.546, "b": 4.53, "c": 10.615}, "sites": [["Ag", "1a", 0, 0, 0], ["Ag", "1b", 0, 0.5, 0.1635], ["Ag", "1c", 0.5, 0, 0.5009], ["Ag", "1d", 0.5, 0.5, 0.6611], ["In", "1a", 0, 0, 0.7301], ["In", "1b", 0, 0.5, 0.4299], ["In", "1c", 0.5, 0, 0.2345], ["Sn", "1d", 0.5, 0.5, 0.9299]], "relaxed_in": "r²SCAN", "starting_structure": "a guess, made by putting other elements into another crystal's structure, and relaxing or resizing it with learned potentials"}, "ground_state": {"method": "r²SCAN", "program": "our DFT code", "energy_above_hull_meV_per_atom": 68, "magnetic_order": "none"}, "notes_on_the_results": {"notes": ["Within 1.5 eV of the Fermi level the density of states, per eV and atom and averaged over about 0.1 eV, is highest (0.39) at −1.45 eV. Within 1.5 eV of the Fermi level it is lowest (0.29) at the Fermi level."]}, "run_times": {"this_property": ["Our DFT code, r²SCAN single point with density of states (8 atoms, 320 k-points, 1,995-point k-mesh for the density of states): 39 s on 16 vCPUs (AMD EPYC)."]}}